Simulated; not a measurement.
{"formula": "Ac2Au4ZnSi3", "space_group": "P-4m2", "property": "relaxed structure and formation energy", "method": {"name": "r²SCAN", "program": "our DFT code", "known_error": "On alloys and other crystals with few anions or none in our tests, it missed measured formation enthalpies by 0.05 eV per atom and volumes by 1.5% on average."}, "notes": ["A learned potential took the relaxation's first steps, and DFT finished it. No distortion of lower symmetry was looked for, except any that an order of spins or orbitals brings, so the crystal may be unstable against one.", "The values with spin–orbit coupling rest on a further run, with no atom moved. All the others leave it out. In our tests on six compounds, our DFT code and VASP differed by 0.01 eV per atom on average in the coupling's effect on the formation energy.", "The hull is built from a list of measured and predicted phases of these elements, in the same method. Most of those were relaxed by a learned potential and then loosely by DFT, which in a few left the potential's cell as it was.", "In our tests the cohesive energies of 22 transition metals missed by 0.4 eV per atom on average, and a compound carries its elements' errors in proportion.", "The states at the Fermi level are averaged over about 0.1 eV.", "A label such as Au1 counts that element's sites, in the structure's order.", "The formation energy is relative to fcc Ac, fcc Au, hcp Zn and diamond Si.", "Our list of phases has no other structure of this formula, so none was compared.", "Actinium has no stable isotope, so this crystal is radioactive."], "structure": {"cell": {"a": 4.466, "c": 10.424}, "sites": [["Ac", "2g", 0, 0.5, 0.2481], ["Au", "1a", 0, 0, 0], ["Au", "1b", 0.5, 0.5, 0], ["Au", "2g", 0, 0.5, 0.6274], ["Zn", "1c", 0.5, 0.5, 0.5], ["Si", "1d", 0, 0, 0.5], ["Si", "2g", 0, 0.5, 0.8694]], "relaxed_in": "r²SCAN", "before_relaxation": {"source": "a calculated one from the Alexandria database", "space_group": "P-4m2", "cell": {"a": 4.491, "c": 10.489}, "sites": [["Ac", "2g", 0, 0.5, 0.2472], ["Au", "1a", 0, 0, 0], ["Au", "1b", 0.5, 0.5, 0], ["Au", "2g", 0, 0.5, 0.629], ["Zn", "1c", 0.5, 0.5, 0.5], ["Si", "1d", 0, 0, 0.5], ["Si", "2g", 0, 0.5, 0.8693]]}}, "values": {"formation_energy_eV_per_atom": -0.661, "energy_above_hull_meV_per_atom": 0, "cohesive_energy_eV_per_atom": 4.28, "band_gap_eV": 0.0, "states_at_fermi_level_per_eV_per_atom": 0.37, "unenhanced_sommerfeld_coefficient_mJ_per_K2_per_mol_of_atoms": 0.86, "density_g_per_cm3": 11.11, "volume_Å3_per_atom": 20.79, "magnetic_order": "none", "formation_energy_with_spin_orbit_eV_per_atom": -0.687, "band_gap_with_spin_orbit_eV": 0.0, "states_at_fermi_level_with_spin_orbit_per_eV_per_atom": 0.37, "dimensions_of_bonding": 3, "is_polar": false, "nearest_neighbours_Å": {"Au–Si": 2.52, "Au–Zn": 2.6, "Ac–Si": 3.39}, "neighbours": {"Ac": "6 Si (4 at 3.39 and 2 at 3.45 Å), 8 Au (4 at 3.41 and 4 at 3.42 Å) and 2 Zn at 3.45 Å [1 more Si at 3.95 Å]", "Au1 and Au2": "4 Si at 2.62 Å, 4 Au at 3.16 Å and 4 Ac at 3.42 Å", "Au3": "3 Si (1 at 2.52 and 2 at 2.60 Å), 2 Zn at 2.60 Å and 4 Ac at 3.41 Å", "Zn": "4 Au at 2.60 Å, 4 Si at 3.16 Å and 4 Ac at 3.45 Å", "Si1": "4 Au at 2.60 Å, 4 Zn at 3.16 Å and 4 Ac at 3.45 Å", "Si2": "5 Au (1 at 2.52 and 4 at 2.62 Å) and 4 Ac at 3.39 Å [1 more Ac at 3.95 Å]"}, "lowest_mixture_of_other_formulas": [{"formula": "AcAu2Si2", "space_group": "I4/mmm", "share_of_atoms": 0.458, "formation_energy_eV_per_atom": -0.649, "structure_is_by_analogy": true}, {"formula": "Ac3Au4Si4", "space_group": "Immm", "share_of_atoms": 0.275, "formation_energy_eV_per_atom": -0.794, "structure_is_from": "OQMD"}, {"formula": "AcAu4Zn6", "space_group": "P-6m2", "share_of_atoms": 0.183, "formation_energy_eV_per_atom": -0.423, "structure_is_from": "Alexandria"}, {"formula": "AcAu3Si", "space_group": "I4mm", "share_of_atoms": 0.083, "formation_energy_eV_per_atom": -0.693, "structure_is_from": "Alexandria"}], "energy_above_that_mixture_meV_per_atom": -10}, "notes_on_the_results": {"notes": ["No lower state came from starting with parallel spins."]}, "run_times": {"relaxation_and_ground_state": ["The learned potential PET-MAD, first guess at the structure, which DFT may not use (10 atoms): 13 s on 4 vCPUs (AMD EPYC).", "Our DFT code, r²SCAN single point, 5 runs (10 atoms): from 32 s (192 k-points, light settings) to 3.8 min (192 k-points, spin-polarised, light settings) on 4 vCPUs (Intel Xeon), summing to 7.7 min.", "Our DFT code, r²SCAN relaxation, 2 runs (10 atoms): 46 s (432 k-points, 4 steps) and 53 s (196 k-points, 5 steps) on 16 vCPUs (Intel Xeon).", "Our DFT code, r²SCAN single point with band energies (10 atoms, 256 k-points, bands at 121 k-points): 47 s on 16 vCPUs (Intel Xeon).", "Our DFT code, r²SCAN single point with density of states (10 atoms, 147 k-points, 1,176-point k-mesh for the density of states): 12 s on 16 vCPUs (AMD EPYC).", "Our DFT code, r²SCAN+SOC single point with density of states (10 atoms, 147 k-points, 1,176-point k-mesh for the density of states): 90 s on 16 vCPUs (AMD EPYC).", "Together these used 98 vCPU-minutes."]}}